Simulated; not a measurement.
{"formula": "Ba2InNbO6", "space_group": "Fm-3m", "property": "core-level binding energy in X-ray photoemission", "of": {"line": "In 3d5/2"}, "method": {"name": "HSE06 without the valence electrons' spin–orbit coupling, with a core electron taken out of one atom in a supercell of 40 atoms, and the valence electrons relaxed (ΔSCF)", "program": "dft", "known_error": "In our tests without moments, this calculation in HSE06 put 15 measured lines of elements past Ti too low by 0.4 to 2.8 eV, so only differences between one element's crystals should be set against measurements."}, "notes": ["The hole leaves the supercell charged. The DFT code adds 0.54 eV for its periodic images, with the electrons' permittivity of 4.5 that it gives in r²SCAN.", "Counted from the valence band's top, an energy tells as much of that top as of the atom's charge, and a spectrum that is counted from the Fermi level would lie higher.", "The energies are the calculation's own, with no measured line to set their scale. In the supercell, the DFT code's search for a lower state of the electrons was off. Satellites, vibrations and surfaces are left out.", "The remaining notes are on the crystal's structure and ground state.", "In a wide-gap oxide of Ti, V, Nb, Ta, Mo or W, the gap in r²SCAN is typically 0 to 15% below the measured edge of absorption, by our tests."], "structure": {"cell": {"a": 8.307}, "sites": [["Ba", "8c", 0.25, 0.25, 0.25], ["In", "4a", 0, 0, 0], ["Nb", "4b", 0.5, 0.5, 0.5], ["O", "24e", 0.2603, 0, 0]], "relaxed_in": "r²SCAN", "starting_structure": "a calculated one from the Materials Project"}, "values": {"binding_energy_from_the_valence_band_top_eV": 439.2, "counted_from": "the valence band's top"}, "ground_state": {"method": "r²SCAN", "program": "dft", "energy_above_hull_meV_per_atom": 0, "magnetic_order": "none"}, "notes_on_the_results": {"notes": ["The same calculation in plain r²SCAN gives 442.25 eV. Part of that difference is the core's own, and alike in all of the element's crystals."]}, "run_times": {"this_property": ["HSE06 single point (10 atoms, 32 k-points): 6 s on 16 vCPUs (AMD EPYC).", "r²SCAN DFPT permittivity and Born charges with their ground state (10 atoms, 4×4×4 k-mesh, 4×4×4 k-mesh for the density and further k-points of its own for the field's response): 6 s on 4 vCPUs (AMD EPYC).", "pydefect, image-charge correction: 2 s on 4 vCPUs (Intel Xeon).", "HSE06 ΔSCF core-level binding energy from a ground state and a spin-polarised core-hole run (40 atoms, 2×2×2 k-mesh): 4.9 min on 16 vCPUs (AMD EPYC).", "r²SCAN single point (10 atoms, 32 k-points): 3 s on 4 vCPUs (AMD EPYC).", "r²SCAN ΔSCF core-level binding energy from a ground state and a spin-polarised core-hole run (40 atoms, 2×2×2 k-mesh): 14 s on 16 vCPUs (AMD EPYC).", "Together these used 85 vCPU-minutes."]}}